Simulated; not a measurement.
{"formula": "NiAsO2", "space_group": "R-3m", "property": "magnetic moments under pressure", "method": {"name": "r²SCAN+U (U = 2.4 eV on Ni), from cells of slightly less and more volume with the shape and atoms relaxed, at 0 K", "program": "dft", "known_error": "In our tests of r²SCAN on three strongly magnetic metals, the net moment's fall with pressure was within 12% of the measured one in two of them, but three times too small in YFe₂, and in 29 crystals whose d ln m/d ln V was 1 or more, another meta-GGA found no magnetic order in half, and typically differed by a factor of two in the rest."}, "notes": ["The remaining notes are on the crystal's structure and ground state.", "r²SCAN+U can choose the wrong magnetic order, or give one to a crystal that really has none."], "caution": "The crystal's structure or ground state is in some doubt; see the notes after the results.", "structure": {"cell": {"a": 2.986, "c": 17.77}, "sites": [["Ni", "3a", 0, 0, 0], ["As", "3b", 0, 0, 0.5], ["O", "6c", 0, 0, 0.3942]], "relaxed_in": "r²SCAN+U (U = 2.4 eV on Ni)", "starting_structure": "a calculated one from the Alexandria database"}, "values": {"log_moment_slope_with_log_volume": 0.17, "hydrostatic_bulk_modulus_GPa": 134}, "ground_state": {"method": "r²SCAN+U", "program": "dft", "energy_above_hull_meV_per_atom": 308, "magnetic_order": "ferromagnetic"}, "notes_on_the_results": {"notes": ["With 2% less and more volume (steps of 0.02 in ln V), and the shape and atoms relaxed, in the same magnetic order, the pressure changes by +2.80 and −2.56 GPa, which is a bulk modulus of 134 GPa. Each 1% of volume changes a by 0.45% and c by 0.09%.", "The integral of the spin density's size, which is 0.47 μB per atom, changes by −0.32% when squeezed and by +0.34% when stretched, so d ln m/d ln V is 0.17. The net moment changes by −0.014 and +0.012 μB per formula unit.", "The remaining notes are on the crystal's structure and ground state.", "The crystal comes out as a metal with its U, which suits insulators: a U favours moments, and an order of charges or orbitals that would open a gap can be missed."]}, "run_times": {"this_property": ["r²SCAN+U relaxation in a fixed cell, 5 runs (4 atoms, 5,324 k-points, spin-polarised): from 16 s to 23 s (both of those: 3 steps) on 16 vCPUs (AMD EPYC), summing to 95 s."]}}